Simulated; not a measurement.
{"formula": "NiTe2", "space_group": "P-3m1", "property": "sound speeds, the Debye temperature, and rough estimates of the thermal conductivity", "method": {"name": "Christoffel's equation for sound, starting from the crystal as relaxed in LAK", "program": "VASP 6.6.1", "run_in": "LAK", "by_quantity": ["Debye temperature, longitudinal speed of sound, transverse speed of sound: LAK, from the elastic constants"], "in_general": "The elastic constants, from strained cells in the ground state's own method, give the speeds and the Debye temperature. Cahill's model gives the conductivity of a glass, and Slack's formula a rough one for the crystal, with no scattering calculated and the anharmonicity guessed from Poisson's ratio. In our test on 51 measured crystals, with r²SCAN's elastic constants, Slack's was typically off by a factor of 2.6, either way. The ground state's own program gives the stresses. Our own scripts fit the elastic constants to them, and apply the published formulas.", "caveats": ["LAK has no long-range dispersion forces, so any speed that rests on contacts between neutral layers, chains or molecules is unsure."]}, "notes": ["LAK has no long-range dispersion forces, so any speed that rests on contacts between neutral layers, chains or molecules is unsure."], "structure": {"cell": {"a": 3.912, "c": 5.939}, "sites": [["Ni", "1a", 0, 0, 0], ["Te", "2d", "1/3", "2/3", 0.2218]], "relaxed_in": "LAK", "starting_structure": "a measured one from the Crystallography Open Database"}, "values": {"longitudinal_sound_speed_of_a_polycrystal_in_km/s": 2.66, "shear_sound_speed_of_a_polycrystal_in_km/s": 1.37, "Debye_mean_of_the_sound_speeds_in_km/s": 1.16, "highest_sound_speed_in_any_direction_in_km/s": 4.05, "lowest_sound_speed_in_any_direction_in_km/s": 0.67, "acoustic_impedance_of_a_polycrystal_in_MRayl": 17.6, "Debye_temperature_from_the_elastic_constants_in_K": 117, "least_lattice_thermal_conductivity_at_300_K_by_Cahill's_model_in_W/(m_K)": 0.33, "lattice_thermal_conductivity_at_300_K_by_Slack's_formula_in_W/(m_K)": null}, "notes_on_the_results": {"notes": ["Sound, from the elastic constants by VASP's LAK: in a polycrystal 2.66 km/s lengthwise and 1.37 in shear, from a bulk modulus of 30.2 GPa, a shear modulus of 12.4 GPa and a density of 6.62 g/cm³. Its acoustic impedance is 17.6 MRayl.", "The three waves' speeds in km/s are 4.05, 2.30 and 0.67 along a; 1.64, 0.72 and 0.72 along c. Over all directions they range from 0.67 to 4.05.", "Debye temperature: 117 K, from a mean speed of 1.16 km/s, which is over the single crystal's directions and weights the slowest waves most.", "Cahill's model gives 0.33 W/(m K) at 300 K for the conductivity that its lattice would have as a glass, which is roughly the least that it could have.", "In LAK it is a metal, whose electrons carry and scatter heat, so Slack's estimate is left out."]}, "run_times": {"this_calculation": ["The learned potential PET-OMat, finite-difference Hessian to precondition DFT's relaxation, 4 runs (3 atoms): 13 to 15 s each on 4 vCPUs (Intel Xeon), summing to 55 s.", "VASP, LAK relaxation in a fixed cell for the elastic constants, 4 runs (3 atoms, 4,693 k-points): from 7.8 min (3 steps) to 23 min (4 steps) on 32 vCPUs, summing to 60 min.", "Together these used 32 vCPU-hours."]}}